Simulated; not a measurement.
{"formula": "Li2UTa3N6", "space_group": "C2/m", "property": "magnetic ground state among collinear orders", "method": {"name": "r²SCAN", "program": "dft", "known_error": "On compounds of Ce, Yb and the actinides in our tests, it told rightly whether a magnet has a net moment or is an antiferromagnet in 29 of 41, and gave moments to 30 of 43 that have no magnetic order. Its competing phases and elements may have used any of our builds. Put on one zero, their energies agreed within 0.13 meV per atom in nine of ten, but about one magnetic run in fifty ended in another state."}, "notes": ["The moments are spins alone, and a site's is that within a sphere whose radius is about 0.4 of its atom's shortest bond.", "The values with spin–orbit coupling rest on a further run, with no atom moved and the spins started along c. All the others leave it out. A small change in an actinide's spin doesn't show that the coupling matters little.", "A partly filled 5f shell has several states in r²SCAN, and a calculation can end in one that is up to 0.1 eV per atom above the lowest, with another gap and another ranking of the magnetic orders. In our tests, r²SCAN's volumes for metals with moments on uranium ran from 4% too small to 7% too large. In our tests against measurement, r²SCAN bound U₂N₃ too strongly, by 0.12 to 0.15 eV per atom, though it had UN's formation energy right.", "The moments on uranium are the spins alone, without the orbital moment, which opposes the spin and is usually as large or larger. The real moments on uranium, and their order, may be quite different, and in many such metals they vanish.", "DFT can miss strong correlation in the 5f bands of uranium, so the real states at the Fermi level may be quite different."], "caution": "Some of these results are doubtful; see the notes after them.", "values": {"magnetic_order": "antiferromagnetic", "kind_of_order_is_decided_in_this_method": true, "net_moment_μB_per_formula_unit": 0.0, "site_moments_μB": {"U": [0.88, -0.88]}, "with_spin_orbit": {"sizes_of_spin_moments_μB": {"U": 0.38}}, "without_it_on_the_same_k_points": {"sizes_of_spin_moments_μB": {"U": 0.88}}, "list_of_orders": [{"order": "the ground state's order (spins opposed in all of the U–U pairs at 5.51 Å)", "energy_meV_per_magnetic_atom": -3.3}, {"order": "no moments", "energy_meV_per_magnetic_atom": 0}]}, "structure": {"cell": {"a": 5.346, "b": 9.299, "c": 5.559, "beta": 107.84}, "sites": [["Li", "4g", 0, 0.3327, 0], ["U", "2a", 0, 0, 0], ["Ta", "2d", 0, 0.5, 0.5], ["Ta", "4h", 0, 0.1817, 0.5], ["N", "4i", 0.2345, 0, 0.7215], ["N", "8j", 0.2481, 0.3323, 0.7365]], "relaxed_in": "r²SCAN", "starting_structure": "a calculated one from the Alexandria database"}, "ground_state": {"method": "r²SCAN", "program": "dft", "energy_above_hull_meV_per_atom": 34}, "notes_on_the_results": {"notes": ["By their coarse meshes of k-points, the list's energies can be several meV off.", "Spins are parallel out to 5.36 Å, and opposed in all of the U–U pairs at 5.56 Å and in all at 6.42 Å. The spins form alternating (001) layers, 5.3 Å apart. Only some starts reach its moments, and DFT often gives such a metal moments that the real one lacks, so this one's may not be real.", "This is the lowest state found from nine collinear starts. The list's distances and energies, per U, are from rougher runs with fewer k-points, on the structure relaxed from parallel spins. With the two compared states relaxed and with the full k-points, this state lies 17.3 meV per U below the state without moments.", "Spin–orbit coupling takes the ground state's density of states at the Fermi level from 0.35 to 0.28 per eV per atom."]}}